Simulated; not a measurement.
{"formula": "Bi2S2BrCl", "space_group": "Pmm2", "property": "orbital make-up of the electronic states", "method": {"name": "r²SCAN+rVV10, with Löwdin's projections of the states", "program": "our DFT code", "known_error": "In our tests on 61 crystals, our DFT code and VASP agreed within 0.05 eV on a centre and 1 point on a share nine times in ten, but another choice of orbitals often changes a share by 10 to 60% of itself, and typically moves a centre by 0.1 eV, or by 0.3 for an early metal's d and 0.7 for a metal's p."}, "notes": ["Our DFT code projects the states on free atoms' orbitals, made orthogonal by Löwdin's method, and our own script averages over energy, so counts and shares are approximate.", "A shell's centre is the mean energy of the middle 80% of its filled states, over all its element's atoms, and its marks are the means around their 10% and 90% points. Its count includes its share of the bonds, so a formally empty shell has one too.", "Energies are from the valence-band top, and states are counted down to −17 eV. A shell may have gaps between its marks, so its centre is a mean and needn't be a level. Weight in a distant band can pull a mark far out, and the centre too.", "The shares of the highest filled and the lowest empty state are means over any states that are degenerate with them. Those within 0.3 eV can differ, since a flatter band nearby can outweigh that state.", "The rest of the states lies in shells that aren't named, such as most elements' outer s, or in no orbital, as between the atoms.", "These states are calculated without spin–orbit coupling, which would split Bi 6p and Br 4p.", "The remaining notes are on the crystal's structure and ground state.", "Without spin–orbit coupling, the gap in r²SCAN+rVV10 of a compound of Pb, Bi or Po can be far wider than the real one, as it is in PbTe and Bi₂Te₃.", "With spin–orbit coupling a gap in r²SCAN+rVV10 is usually too narrow, so it needn't be nearer the real one than the gap without."], "caution": "The crystal's structure or ground state is in some doubt; see the notes after the results.", "structure": {"cell": {"a": 4.106, "b": 5.537, "c": 7.663}, "sites": [["Bi", "1a", 0, 0, 0], ["Bi", "1d", 0.5, 0.5, 0.3125], ["S", "1b", 0, 0.5, 0.0653], ["S", "1c", 0.5, 0, 0.2482], ["Br", "1b", 0, 0.5, 0.579], ["Cl", "1c", 0.5, 0, 0.7574]], "relaxed_in": "r²SCAN+rVV10", "starting_structure": "a calculated one, made by putting other elements into a structure from the Materials Project or the Crystallography Open Database and relaxing it with the learned potential PET-OMat"}, "values": {"filled_shells": {"Bi 6s": {"electrons_per_atom": 2.0, "centre_eV": -9.7, "lower_mark_eV": -13.4, "upper_mark_eV": -2.6}, "Bi 6p": {"electrons_per_atom": 2.0, "centre_eV": null, "lower_mark_eV": null, "upper_mark_eV": -2.0}, "S 3p": {"electrons_per_atom": 4.7, "centre_eV": -2.04, "lower_mark_eV": -5.0, "upper_mark_eV": -0.5}, "Br 4p": {"electrons_per_atom": 5.4, "centre_eV": -1.88, "lower_mark_eV": -3.7, "upper_mark_eV": -0.7}, "Cl 3p": {"electrons_per_atom": 5.5, "centre_eV": -2.37, "lower_mark_eV": -3.9, "upper_mark_eV": -0.9}}, "shares_within_0.3_eV_of_the_valence_band_top_percent": {"S 3p": 57, "Br 4p": 22, "Bi 6s": 12, "Cl 3p": 6, "Bi 6p": 2, "the rest": 2}, "shares_within_0.3_eV_of_the_conduction_band_bottom_percent": {"Bi 6p": 73, "S 3p": 4, "Br 4p": 3, "Cl 3p": 3, "the rest": 17}, "shares_of_the_highest_filled_state_percent": {"S 3p": 66, "Br 4p": 14, "Bi 6s": 11, "Cl 3p": 7, "the rest": 1}, "shares_of_the_lowest_empty_state_percent": {"Bi 6p": 79, "Br 4p": 2, "S 3p": 1, "the rest": 19}}, "ground_state": {"method": "r²SCAN+rVV10", "program": "our DFT code", "energy_above_hull_meV_per_atom": 61, "magnetic_order": "none"}, "notes_on_the_results": {"notes": ["Part of Bi 6p lies far down, among the s bands, which pull its lower mark down to −12.7 eV, and can pull its centre too, which comes out at −4.32 eV, so neither is given as a value.", "The remaining notes are on the crystal's structure and ground state.", "The crystal's relaxation moved far from the starting structure."]}, "run_times": {"this_property": ["Our DFT code, r²SCAN+rVV10 single point with density of states (6 atoms, 120 k-points, 1,120-point k-mesh for the density of states): 12 s on 16 vCPUs (AMD EPYC)."]}}